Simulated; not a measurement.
{"formula": "CuSbS2", "space_group": "Pnma", "property": "a first look at the phonon spectrum and its stability", "method": {"name": "harmonic phonons in a learned potential, starting from the crystal as relaxed in r²SCAN+rVV10", "program": "the learned potential PET-MAD", "settings": {"potential": "PET-MAD"}, "run_in": "PET-MAD", "by_quantity": ["standard entropy: PET-MAD, harmonic, on a structure that the potential relaxed and DFT didn't, at 298 K", "heat capacity: PET-MAD, harmonic, at constant volume, on a structure that the potential relaxed and DFT didn't, at 298 K", "highest phonon at Γ without LO–TO splitting: PET-MAD, harmonic, on a structure that the potential relaxed and DFT didn't"], "in_general": "The potential, and not DFT, relaxes the crystal. Force constants come from moving each atom in a supercell. A potential has no electric fields or spins, so the LO–TO splitting is missing. In PET-MAD, 14 of 217 non-magnetic crystals known at room temperature have imaginary modes, and nine in ten of the stable ones' entropies lie within 8% of measured ones (CRC Handbook; Robie and Hemingway, 1995). The potential gives the forces, and no DFT is run. Our own scripts relax the crystal, and find the force constants and frequencies at the calculated wavevectors. phonopy interpolates, and the scripts sum over its modes.", "caveats": ["The potential has no electric fields, so a polar insulator's LO–TO splitting is missing, and the top of its spectrum may be too low. PET-MAD learned no dispersion forces, so the low modes that move whole layers, chains or molecules are unsure."]}, "notes": ["Harmonic phonons in the learned potential PET-MAD, which learned r²SCAN, from moving each atom in a supercell at least 14 Å across. The potential itself relaxed the crystal, to 20.95 Å³ per atom, and every value here is for that structure, which DFT didn't relax. The potential has no electric fields, so a polar insulator's LO–TO splitting is missing, and the top of its spectrum may be too low. PET-MAD learned no dispersion forces, so the low modes that move whole layers, chains or molecules are unsure.", "Dispersion: every mode's frequency in cm⁻¹ along three lines from Γ, in the reciprocal axes of the conventional cell, up to the wave that doubles the primitive cell. A point with * is interpolated."], "structure": {"cell": {"a": 6.045, "b": 3.772, "c": 14.409}, "sites": [["Cu", "4c", 0.2458, 0.25, 0.1736], ["Sb", "4c", 0.2738, 0.25, 0.9364], ["S", "4c", 0.1216, 0.25, 0.3224], ["S", "4c", 0.378, 0.25, 0.5986]], "relaxed_in": "r²SCAN+rVV10", "starting_structure": "a measured one from the Crystallography Open Database"}, "values": {"has_no_imaginary_phonon_by_a_learned_potential": true, "lowest_optical_phonon_at_Γ_(negative_if_imaginary)_by_a_learned_potential_in_cm⁻¹": 34, "highest_phonon_at_Γ_without_the_LO_shift_by_a_learned_potential_in_cm⁻¹": 327, "lowest_phonon_among_the_waves_that_double_the_cell_(negative_if_imaginary)_by_a_learned_potential_in_cm⁻¹": 23, "most_imaginary_phonon_(negative_or_0_if_there_is_none)_by_a_learned_potential_in_cm⁻¹": 0, "top_of_the_phonon_spectrum_by_a_learned_potential_in_cm⁻¹": 332, "mean_phonon_frequency_by_a_learned_potential_in_cm⁻¹": 171, "ratio_of_the_lowest_phonon_gap's_upper_edge_to_its_lower_(1_if_there_is_no_gap)_by_a_learned_potential": 1.05, "zero-point_energy_by_a_learned_potential_in_meV_per_atom": 31.8, "vibrational_entropy_at_298_K_by_a_learned_potential_in_J/(K·mol_of_atoms)": 35.3, "harmonic_heat_capacity_at_298_K_by_a_learned_potential_in_J/(K·mol_of_atoms)": 23.2}, "notes_on_the_results": {"notes": ["Stability: no mode is imaginary at the wavevectors that were calculated, and the interpolation finds none between them, though it can miss a weak instability to a uniform strain.", "At Γ the optical modes are at 34, 37, 43, 43, 45, 50, 65, 65, 66, 66, 67, 72, 82, 97, 103, 122, 130, 131, 133, 138, 138, 159, 164, 169, 172, 204, 204, 206, 224, 241, 245, 248, 255, 257, 258, 271, 274, 294, 296, 313, 313, 321, 322, 324 and 327 cm⁻¹. The whole spectrum's top is 332 cm⁻¹.", "On the zone's boundary, where a wave doubles the cell, the lowest mode at each point is 23 cm⁻¹ at q = (0, 0, 1/2), 45 cm⁻¹ at q = (1/2, 0, 0), 46 cm⁻¹ at q = (1/2, 0, 1/2), 52 cm⁻¹ at q = (0, 1/2, 0), 55 cm⁻¹ at q = (0, 1/2, 1/2), 57 cm⁻¹ at q = (1/2, 1/2, 0) and 58 cm⁻¹ at q = (1/2, 1/2, 1/2). The softest has 59% of its kinetic energy on Sb, 21% on S and 20% on Cu, and moves the atoms mostly along b. Sb moves furthest. Here q is in the reciprocal axes of the conventional cell.", "Branches, with each element's share of their kinetic energy: 24 from 0 to 144 cm⁻¹ (44% Sb, 41% Cu, 15% S); 4 from 151 to 178 cm⁻¹ (67% S, 26% Cu); 20 from 202 to 332 cm⁻¹ (88% S). The widest gap between them spans 24 cm⁻¹. The lowest gap runs from 144 to 151 cm⁻¹, and the frequency of its upper edge is 1.05 times that of its lower edge.", "The mean frequency is 171 cm⁻¹. By element it is 114 for Cu, 104 for Sb and 233 for S. At 298 K the root-mean-square displacement along one axis, averaged over all directions, is 0.133 Å for Cu, 0.115 Å for Sb and 0.111 Å for S.", "The zero-point energy is 31.8 meV per atom, and the vibrational free energy, with it, is −26 meV per atom at 298 K, −166 at 600 K and −410 at 1000 K. At 298 K the entropy is 35.3 and the heat capacity at constant volume 23.2 J/(K·mol of atoms), which is 93% of 3R. These leave out anharmonicity, thermal expansion and any part of the electrons or spins.", "Along (ζ, 0, 0), ζ = 0: 0 (×3), 34, 37, 43, 43, 45, 50, 65 (×2), 66, 66, 67, 72, 82, 97, 103, 122, 130, 131, 133, 138, 138, 159, 164, 169, 172, 204, 204, 206, 224, 241, 245, 248, 255, 257, 258, 271, 274, 294, 296, 313, 313, 321, 322, 324, 327; ζ = 1/4*: 19, 29, 34, 44, 45, 50, 58, 62, 62, 63, 66, 67, 68, 71, 73, 78, 88, 105, 118, 131, 133, 134, 139, 143, 158, 164, 171, 173, 202, 205, 209, 219, 247, 247, 248, 252, 259, 260, 264, 267, 299, 301, 309, 313, 322, 323, 328, 329; ζ = 1/2: 45 (×2), 46 (×2), 48 (×2), 59 (×2), 67 (×2), 71 (×2), 71 (×2), 77 (×2), 106 (×2), 121 (×2), 132 (×2), 144 (×2), 161 (×2), 174 (×2), 204 (×2), 213 (×2), 249 (×2), 254 (×2), 256 (×2), 261 (×2), 305 (×2), 307 (×2), 324 (×2), 331 (×2).", "Along (0, ζ, 0), ζ = 0: as above; ζ = 1/4*: 40, 43, 48, 52, 58, 58, 60, 68, 71, 71, 75, 79, 86, 87, 89, 93, 104, 106, 124, 125, 127, 127, 129, 130, 151, 160, 164, 175, 221, 232, 236, 244, 244, 250, 257, 263, 274, 274, 276, 279, 283, 287, 303, 304, 320, 321, 322, 322; ζ = 1/2: 52 (×2), 57 (×2), 64 (×2), 66 (×2), 76 (×2), 82 (×2), 95 (×2), 103 (×2), 115 (×2), 117 (×2), 130 (×2), 136 (×2), 168 (×2), 172 (×2), 229 (×2), 243 (×2), 248 (×2), 259 (×2), 275 (×2), 283 (×2), 296 (×2), 301 (×2), 319 (×2), 321 (×2).", "Along (0, 0, ζ), ζ = 0: as above; ζ = 1/4*: 12, 12, 19, 30, 34, 39, 43, 46, 53, 64, 65, 66, 67, 67, 71, 79, 97, 101, 124, 129, 131, 133, 139, 139, 162, 164, 168, 173, 203, 205, 208, 221, 241, 244, 249, 254, 257, 258, 271, 273, 295, 297, 312, 313, 321, 321, 324, 327; ζ = 1/2: 23 (×2), 23 (×2), 36 (×2), 41 (×2), 61 (×2), 64 (×2), 69 (×2), 73 (×2), 98 (×2), 128 (×2), 132 (×2), 139 (×2), 165 (×2), 169 (×2), 204 (×2), 215 (×2), 243 (×2), 252 (×2), 258 (×2), 273 (×2), 296 (×2), 312 (×2), 321 (×2), 325 (×2)."]}, "run_times": {"this_calculation": ["The learned potential PET-MAD, relaxation, and finite-displacement phonons in a supercell (256 atoms, 96 displacements): 90 s on 4 vCPUs (AMD EPYC).", "phonopy, phonon spectrum and thermal properties from given force constants (16 atoms): 2 s on 4 vCPUs (AMD EPYC).", "phonopy, phonon dispersion from given force constants (16 atoms): 1 s on 4 vCPUs (AMD EPYC).", "Together these used 6.2 vCPU-minutes."]}}